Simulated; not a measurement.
{"formula": "WIr2Pt", "space_group": "Ama2", "property": "electric field gradients and quadrupole couplings", "method": {"name": "r²SCAN", "program": "dft", "known_error": "These runs use's own PAW data, which differ from the ground state's."}, "notes": ["The gradients are for atoms at rest. Vzz is the tensor's principal value of largest size. A coupling is the size of eQVzz/h, for the isotope's tabulated quadrupole moment Q (Stone, IAEA, INDC(NDS)-0833, 2021). A site's number counts its element's sites in the structure's order.", "Spin–orbit coupling is left out, which can move the gradients at and beside W, Ir and Pt. In our tests it moved some heavy elements' by next to nothing, and Bi's in Bi₂Se₃ by over half.", "We haven't compared a gradient at W and Pt with measurement, so the known error doesn't cover it."], "caution": "Some of these results are doubtful; see the notes after them.", "structure": {"cell": {"a": 4.446, "b": 9.593, "c": 5.518}, "sites": [["W", "4b", 0.25, 0.1689, 0], ["Ir", "4b", 0.25, 0.1682, 0.4943], ["Ir", "4b", 0.25, 0.4202, 0.7504], ["Pt", "4b", 0.25, 0.4148, 0.254]], "relaxed_in": "r²SCAN", "starting_structure": "a calculated one from the Open Quantum Materials Database"}, "values": {"sites": {"W": {"Vzz_1e21_V_per_m2": -6.58, "asymmetry": 0.43}, "Ir1": {"Vzz_1e21_V_per_m2": 5.82, "asymmetry": 0.15, "Vzz_axis": "towards a neighbouring Pt", "isotope": "191Ir", "quadrupole_coupling_size_MHz": 115, "highest_NQR_line_MHz": 57.7}, "Ir2": {"Vzz_1e21_V_per_m2": 4.87, "asymmetry": 0.85, "Vzz_axis": "towards a neighbouring Pt", "isotope": "191Ir", "quadrupole_coupling_size_MHz": 96.1, "highest_NQR_line_MHz": 53.6}, "Pt": {"Vzz_1e21_V_per_m2": 2.76, "asymmetry": 0.16}}}, "ground_state": {"method": "r²SCAN", "program": "dft", "energy_above_hull_meV_per_atom": 80, "magnetic_order": "none"}, "notes_on_the_results": {"notes": ["By Löwdin's projections in the DFT code, Ir1's d orbitals hold 7.92 electrons, and dxy + dx²−y² − (dxz + dyz)/2 − dz² is −0.02, with z along the axis of Vzz; Ir2's d orbitals hold 7.88 electrons, and dxy + dx²−y² − (dxz + dyz)/2 − dz² is −0.06, with z along the axis of Vzz. These counts move charge from anions to cations, so they compare only between sites with like neighbours, and to about 0.03 electron. A positive imbalance makes Vzz more positive, but uneven p orbitals, which aren't counted, often outweigh it.", "The gradient at Pt is what is left of large parts that cancel.", "The gradient at Ir1 and Ir2 is less sure than the known error says.", "At W and Pt, a coarser mesh of k-points may change the gradient by up to a quarter, or by 0.04 × 10²¹ V/m² where it is small.", "Where the asymmetry is near 1, Vzz's sign and axis say little."]}, "run_times": {"this_property": ["r²SCAN single point with electric field gradients (8 atoms, 3,240 k-points): 2.1 min on 4 vCPUs (Intel Xeon).", "r²SCAN single point with electric field gradients on a coarser k-mesh as a check (8 atoms, 1,728 k-points): 2.8 min on 4 vCPUs (Intel Xeon).", "r²SCAN single point (8 atoms, 768 k-points): 51 s on 4 vCPUs (AMD EPYC).", "Together these used 23 vCPU-minutes."]}}